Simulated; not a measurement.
{"formula": "Te2SeO7", "space_group": "Pmn2_1", "property": "point defect", "of": {"defect": "Eu on Te's site"}, "method": {"name": "r²SCAN+rVV10 supercell at one k-point, searched from several starting structures in PBEsol, corrected for its size, and set against HSE06's band edges", "program": "VASP 6.6.1, with our DFT code for the band edges and the permittivity, and pydefect 0.10.1 for the correction", "known_error": "Levels of a 4f shell weren't checked against measurement, but in r²SCAN Eu's lay 1.1 and 2.9 eV nearer the valence band, in two crystals, than an empirical model of spectra puts them; formation energies were 0.5 eV off for Schottky and Frenkel pairs, nearly all in halides, and a like calculation of neutral oxygen vacancies was 0.8 eV off."}, "notes": ["Charges from +3 to −3 were calculated, in a supercell of 80 atoms whose images lie 11.3 Å apart. There, at one mean-value k-point, away from Γ, VASP relaxed 28 defect structures with PBEsol, and then, with r²SCAN+rVV10, the best at each charge that the defect held. A relaxation stops, often at its first step in the second functional, once it is predicted to gain under 4 meV more in the first or 8 meV in the second, and that gain is counted. One that runs out of steps may have up to 50 meV left. The size correction (after Kumagai and Oba) uses a static permittivity of 12.2 to 15.3 by axis.", "Each charge's spin was set by Hund's rule. Only the nearest neighbours are listed, so longer bonds may be left out.", "The remaining notes are on the crystal's structure and ground state.", "The gap in r²SCAN+rVV10 is typically 20 to 30% too narrow, by our tests."], "caution": "Some of these results are doubtful; see the notes after them.", "values": {"stable_charges": null, "transition_levels": null, "formation_energy_with_fermi_level_at_valence_band_top_eV": null, "formation_energy_with_fermi_level_in_mid_gap_eV": null}, "structure": {"cell": {"a": 8.577, "b": 7.371, "c": 4.768}, "sites": [["Te", "4b", 0.2062, 0.1709, 0], ["Se", "2a", 0, 0.4595, 0.4315], ["O", "2a", 0, 0.103, 0.1293], ["O", "2a", 0, 0.3027, 0.6792], ["O", "2a", 0, 0.6649, 0.5561], ["O", "4b", 0.1588, 0.431, 0.2363], ["O", "4b", 0.2147, 0.9165, 0.8469]], "relaxed_in": "r²SCAN+rVV10", "starting_structure": "a calculated one from the Open Quantum Materials Database"}, "ground_state": {"method": "r²SCAN+rVV10", "program": "our DFT code", "energy_above_hull_meV_per_atom": 37, "magnetic_order": "none"}, "notes_on_the_results": {"notes": ["The band edges are HSE06's, by our DFT code, 4.5 eV apart. Aligned by the mean electrostatic potential, HSE06's valence-band top lies 0.55 eV below r²SCAN+rVV10's, and its conduction-band bottom 0.40 eV above r²SCAN+rVV10's, whose gap is 3.60 eV with the supercell's settings. These values leave out spin–orbit coupling, which narrows the ground state's gap by 0.04 eV. Unless it is said below, a deep level stays put while those edges move, so its depth changes by that edge's shift.", "The defect's levels aren't settled, since at a charge of +3 the whole cell rearranged. Started from the same rearrangement, the perfect supercell gains nothing that matters in PBEsol, so the rearrangement is the defect's own, and reaches too far for this cell.", "The study goes on without counting those runs of the defect, so none of the numbers below is settled. As the Fermi level rises through the gap, the defect's charge goes from +1 to −1, then −2, then −3. (+1/−1) lies 1.07 eV above the valence-band top and 3.48 eV below the conduction-band bottom. It takes more than one electron at once (negative U), and there the charge 0 lies 0.36 eV higher. (−1/−2) lies 3.23 eV above the valence-band top and 1.32 eV below the conduction-band bottom. (−2/−3) lies 3.30 eV above the valence-band top and 1.24 eV below the conduction-band bottom.", "At a charge of −1, with six unpaired electrons and 98% of the atoms' spin on one Eu, it has 6 O at 2.25 to 2.49 Å, where Te had 5 O at 1.90 to 2.53 Å, and lies 0.4 Å off the site. At a charge of −2, with seven unpaired electrons and 94% of the atoms' spin on one Eu, it has 6 O at 2.33 to 2.46 Å, where Te had 5 O at 1.90 to 2.53 Å, and lies 0.4 Å off the site. At a charge of +1, with six unpaired electrons and 98% of the atoms' spin on one Eu, it has 6 O at 2.22 to 2.51 Å, where Te had 5 O at 1.90 to 2.53 Å, and one O atom has moved 1.1 Å towards the defect's site. At a charge of −3, with eight unpaired electrons and 84% of the atoms' spin on one Eu, it has 7 O at 2.35 to 2.87 Å, where Te had 5 O at 1.90 to 2.53 Å, and lies 0.5 Å off the site.", "Formation energy, not settled: 0.49 eV with the Fermi level in mid-gap (0.64 eV at the valence-band top and −4.35 eV at the conduction-band bottom), with chemical potentials, counted from the elements at 0 K, of −8.40 eV for Eu and −2.09 eV for Te, in equilibrium with solid TeO₃ from the Materials Project, solid TeSeO₄ from the Materials Project, solid Te₄O₉ from the Materials Project and solid Eu₂(SeO₃)₃ (structure by analogy). By these energies the crystal can't form from O₂ at 1000 K and 1 bar (−1.10 eV for O), so, of the growths that its competing phases allow, the one that needs the least of that gas is taken, whether or not it is the best. Where the energy is below zero, the defect would form until it had moved the Fermi level. These energies put the crystal 37 meV per atom above its competing phases of other formulas, so it is taken as level with them, which narrows the chemical potentials' range or fixes them.", "At a charge of +1 the defect can capture an electron from the conduction-band bottom, which frees 3.12 eV. Its luminescence isn't settled, since its levels aren't, so these numbers are only for information. The atoms then move, by 9.5 amu^½ Å in mass-weighted distance, and give 1.84 eV to phonons, so the emission peaks at 1.28 eV. Of that relaxation, 0.19 eV is the correction for the cell's size, mostly for the ions' polarisation beyond it. The motion and its forces are only those within the cell. By the forces that set off that motion, the phonons' mean energy is 51 meV, and so the Huang–Rhys factor is 36. That makes the band 0.72 eV wide at half its height in the cold, and 0.83 eV at 300 K. The two states' parabolas cross 0.22 eV up, which is the classical barrier to capture without light. Any error in HSE06's gap passes into these energies. This capture is at the level (+1/0), 1.43 eV above the valence-band top and 3.12 eV below the conduction-band bottom. That isn't among the levels above, since the state at a charge of 0 misses being stable by 0.36 eV where it comes nearest. In that state, with five unpaired electrons and 85% of the atoms' spin on one Eu, it has 6 O at 2.23 to 2.46 Å, where Te had 5 O at 1.90 to 2.53 Å, and lies 0.4 Å off the site.", "At a charge of +3 at least one starting structure didn't settle, or rearranged the whole cell, and is left out. Where Eu has a partly filled d or f shell, its levels are less sure, since r²SCAN misplaces such a shell. Spin–orbit coupling is left out, though it is strong in the f shell of Eu.", "These further numbers aren't settled. Another state at a charge of +3 isn't counted, since the whole cell rearranged. If it is counted, then by r²SCAN+rVV10's own states, at +3, +2, +1, 0, −1, −2 and −3, (+3/+1) lies 0.72 eV above the valence-band top."]}, "run_times": {"this_property": ["Our DFT code, r²SCAN single point, 2 runs (20 atoms): 11 s (45 k-points) and 34 s (144 k-points) on 4 vCPUs (Intel Xeon).", "Our DFT code, r²SCAN single point with band energies, 2 runs (20 atoms, 45 k-points): 14 s (bands at 47 k-points) and 17 s (bands at 64 k-points) on 16 vCPUs (AMD EPYC).", "Our DFT code, r²SCAN single point with band energies, 2 runs (20 atoms): 16 s (72 k-points, bands at 4 k-points) and 23 s (45 k-points, bands at 10 k-points) on 4 vCPUs (AMD EPYC).", "Our DFT code, HSE06 single point with band energies (20 atoms, 24 k-points, bands at 4 k-points): 1.8 min on 16 vCPUs (AMD EPYC).", "Our DFT code, r²SCAN DFPT Γ-point phonons, permittivity and Born charges with their ground state (20 atoms, 45 k-points, further k-points of its own for the field's response): 56 s on 16 vCPUs (AMD EPYC).", "pydefect, finite-size charge corrections, 32 runs: 2 to 3 s each on 4 vCPUs, summing to 76 s.", "Its runs, timed or not, include those on the perfect crystal, and any on an element, but not those behind its hull of competing phases."]}}